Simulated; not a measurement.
{"formula": "C8H10Cl2MnN4O2", "space_group": "C2/c", "property": "surface energy and band edges", "of": {"face": "(1 1 0)", "termination": "Cl, with half a plane of H at 0.27 Å and H at 0.72 Å beneath it as cut"}, "method": {"name": "r²SCAN+rVV10 on a slab, with HSE06 for the band edges that are marked so", "program": "dft", "known_error": "Magnets with a gap are untested, and on ten faces of other crystals ionisation energies were on average 0.8 eV too low in r²SCAN and 0.4 eV off in HSE06, and up to 1.7 and 1.1 too low."}, "notes": ["The slab was started in the crystal's magnetic order, and no other was tried at the face.", "The band edges are the crystal's own, and leave out the face's states in the gap.", "Layers, chains or molecules can stay where the learned potential left them, with forces under the limit, so the outer atoms' moves are unsure.", "The moments are sizes, for each element's outermost atoms, however deep those lie. Each is within a sphere whose radius is about 0.4 of its atom's shortest bond, so a change in that bond at the face changes the value by that alone.", "The cut isn't flat, but goes round some atoms.", "The cut breaks only long contacts, 4.9 H–Cl (2.27 Å) per nm², for the two new faces together.", "The slab's atoms weren't shaken in DFT, so any distortion that orders the orbitals at the face may have been missed. In our tests with a U on six faces whose ions have a choice of orbitals, shaking lowered two surface energies, by 12 and 23%.", "The slab is bare and stoichiometric. A learned potential (PET-OMat) chose its cut and starting positions, from which r²SCAN+rVV10 relaxed it, with its middle held. A reconstruction may have been missed.", "The remaining notes are on the crystal's structure and ground state.", "Without a U, the gap in r²SCAN+rVV10 of a compound with moments on an open d shell can be several times too narrow.", "r²SCAN+rVV10 can choose the wrong magnetic order, or give one to a crystal that really has none."], "structure": {"cell": {"a": 17.497, "b": 7.918, "c": 9.915, "beta": 123.67}, "sites": [["Mn", "4e", 0, 0.2191, 0.25], ["C", "8f", 0.0443, 0.0375, 0.5632], ["C", "8f", 0.1612, 0.2192, 0.631], ["C", "8f", 0.1628, 0.0488, 0.8279], ["C", "8f", 0.206, 0.1691, 0.7914], ["O", "8f", 0.0774, 0.2726, 0.9482], ["N", "8f", 0.0815, 0.0165, 0.2139], ["N", "8f", 0.0806, 0.1524, 0.5159], ["H", "8f", 0.0757, 0.3571, 0.8754], ["H", "8f", 0.0803, 0.3383, 0.0338], ["H", "8f", 0.1894, 0.3132, 0.5907], ["H", "8f", 0.1939, 0.0023, 0.9504], ["H", "8f", 0.2273, 0.2804, 0.1163], ["Cl", "8f", 0.1146, 0.4212, 0.2806]], "relaxed_in": "r²SCAN+rVV10", "starting_structure": "a measured one from the Crystallography Open Database", "slab": {"atoms": 162, "thickness_A": 20.9, "surface_cell": {"a": 9.71, "b": 9.92, "gamma": 121.4}}}, "values": {"surface_energy_J_per_m2": 0.21, "ionisation_energy_eV": 5.5, "electron_affinity_eV": 4.1, "ionisation_energy_hse06_eV": 6.58, "electron_affinity_hse06_eV": 3.75, "gap_at_face_eV": 0.98, "filled_surface_states_above_valence_top_eV": 0.41, "tensile_surface_stress_averaged_over_directions_N_per_m": 0.2, "outer_atoms_move_out_from_slab_middle_A": {"Cl": -0.1}, "moment_within_spheres_of_topmost_atoms_μB": {"Mn": 4.22}, "their_moment_within_spheres_in_the_crystal_μB": {"Mn": 4.23}}, "ground_state": {"method": "r²SCAN+rVV10", "program": "dft", "energy_above_hull_meV_per_atom": 200, "magnetic_order": "antiferromagnetic"}, "notes_on_the_results": {"notes": ["The remaining notes are on the crystal's structure and ground state.", "Its volume ends 6% smaller than in the measured structure from which it began. The calculation leaves out thermal and zero-point expansion."]}, "run_times": {"this_property": ["The learned potential PET-OMat, first guess at the structure, which DFT may not use (54 atoms): 14 s on 4 vCPUs (Intel Xeon).", "The learned potential PET-OMat, screening and relaxations of candidate slabs, 8 runs: from 9 s (at most 96 atoms) to 26 min (at most 200 atoms, 13 faces) on 16 vCPUs (AMD EPYC), summing to 50 min.", "r²SCAN+rVV10 relaxation in a fixed cell, 8 runs (spin-polarised, cell with vacuum): from 1.9 min (162 atoms, 6 k-points, 7 steps) to 8.6 min (270 atoms, 6 k-points, 9 steps) on 16 vCPUs (AMD EPYC), summing to 34 min.", "r²SCAN+rVV10 single point, 15 runs (spin-polarised): from 26 s (108 atoms, 4 k-points, cell with vacuum) to 5.2 min (162 atoms, 9 k-points, cell with vacuum) on 16 vCPUs, summing to 23 min.", "r²SCAN+rVV10 single point with band energies, 5 runs (spin-polarised): from 9 s (54 atoms, 16 k-points, bands at 1 k-point) to 6.1 min (270 atoms, 6 k-points, bands at 14 k-points, cell with vacuum) on 16 vCPUs (AMD EPYC), summing to 17 min.", "HSE06 single point with band energies (54 atoms, 16 k-points, bands at 2 k-points, spin-polarised): 93 s on 16 vCPUs (AMD EPYC).", "HSE06 single point, 4 runs (4 k-points, spin-polarised, cell with vacuum): from 2.1 min (108 atoms) to 13 min (162 atoms) on 16 vCPUs (AMD EPYC), summing to 30 min.", "Together these used 42 vCPU-hours.", "These runs were for 4 cuts of its faces together."]}}